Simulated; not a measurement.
{"formula": "Hf3O3N2", "space_group": "Cmcm", "property": "Bader charges", "method": {"name": "r²SCAN, with Bader's analysis of the density", "program": "our DFT code", "known_error": "In our tests on over 100 crystals, our DFT code's and VASP's mean charges of an element differed by 0.01 e in the median, and by about 0.3 e at most, in perchlorates, where our DFT code's match a calculation with all the electrons."}, "notes": ["Sites are numbered by element in the order of the structure's list, and are given only where an element's atoms differ by 0.05 e or more.", "A Bader charge is not an oxidation state: in a salt it's usually smaller, and in an alloy it also counts how the atoms share the space.", "Our own script averages the atoms' charges, and gives any maximum of the density on a bond between two like atoms of a non-metal or metalloid to those atoms.", "The values leave out spin–orbit coupling.", "The remaining notes are on the crystal's structure and ground state.", "The gap in r²SCAN is typically 20 to 30% too narrow, by our tests."], "caution": "The crystal's structure or ground state is in some doubt; see the notes after the results.", "values": {"mean_charges_e": {"Hf": 2.58, "O": -1.39, "N": -1.8}, "charges_of_unlike_sites_e": {"Hf1": 2.63, "Hf2": 2.56}, "mean_basin_volumes_Å3": {"Hf": 10.7, "O": 15.9, "N": 15.8}}, "structure": {"cell": {"a": 4.031, "b": 10.51, "c": 10.535}, "sites": [["Hf", "4c", 0, 0.1918, 0.25], ["Hf", "8f", 0, 0.1438, 0.5571], ["O", "4c", 0, 0.7519, 0.25], ["O", "8f", 0, 0.0436, 0.116], ["N", "8f", 0, 0.3008, 0.0789]], "relaxed_in": "r²SCAN", "starting_structure": "a calculated one from the Materials Project"}, "ground_state": {"method": "r²SCAN", "program": "our DFT code", "energy_above_hull_meV_per_atom": 25, "magnetic_order": "none"}, "notes_on_the_results": {"notes": ["The remaining notes are on the crystal's structure and ground state.", "The crystal lies 25 meV per atom above another structure of this formula, one from our own calculations in space group Cmc2_1."]}, "run_times": {"this_property": ["Our DFT code, r²SCAN single point with Bader charges (16 atoms, 180 k-points): 23 s on 4 vCPUs (AMD EPYC)."]}}